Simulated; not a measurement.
{"step": "Rh(EtCp)(cod)* → Rh(cyclo[C(CHCH3)CHCHCHCH])(cod)* + H*", "abbreviations": {"EtCp": "ethylcyclopentadienyl, C7H9", "cod": "1,5-cyclooctadiene, C8H12"}, "face": "Rh(100)", "about": "Part of a network of reactions for the thermal atomic layer deposition of Rh on itself. The slab was cut from the crystal at rev-vdW-DF2's lattice (a = 3.811 Å), and is 7.6 Å thick, with its lowest 60% of atoms held. In rev-vdW-DF2 its surface energy is 14% above that of the lowest face that was tried, (111). In rev-vdW-DF2's tests of this slab with Cl, CO and an adatom, a finer k-mesh than the energies' moved an energy of adsorption by up to 0.01 eV (0.6%), a wider cell (where the site was the same) by 0.007 eV (0.4%), and more held layers by 0.02 eV (1.1%), where the percentages are of those energies' mean size.", "method": "Plane-wave PAW DFT in our DFT code. rev-vdW-DF2 made the structures and vibrations, from starts that learned potentials proposed, and r²SCAN+rVV10, optB88-vdW and RPBE are single points on those structures. optB88-vdW is close kin to rev-vdW-DF2, so their agreement shows little, and RPBE has no dispersion, so it binds large fragments too weakly. A star marks what is adsorbed. Each fragment is alone in its cell on a clean face, where a film that grows is crowded and rough. Energies are electronic, with no zero-point energy unless they say so. The slab is Rh125, with its lowest 75 atoms held, in a cell of 1.82 nm² by 30 Å, with a dipole correction. Its k-mesh is 2×2 shifted for structures and 3×3 shifted for energies, which are extrapolated from a Gaussian smearing of 0.2 eV. Each energy had a search for lower electronic states. rev-vdW-DF2's also tested for a magnet, and the other methods have spin only where it found one. Wavenumbers are with the slab held still, so by the reduced mass the stretch of a bond to one of its atoms is too low, by up to about half where that atom is much the lighter. Reactants and products are each at their lowest found, and apart, from runs that aren't among those timed here. For a metal complex that any cycle doses, a whole silane, H2, O2, O3 and N2O, that is only among the forms in which it lands from the gas. Free molecules and solids were relaxed in rev-vdW-DF2 too, in cells and meshes of their own, and each method has one cutoff for them and the slab. Atoms count as bonded within 1.22 times the sum of their covalent radii plus 0.1 Å, and hollows of different stacking aren't told apart.", "search": "The learned potential PET-MAD began 18 scans and 40 guesses with the bonds half made, and refined the lowest, which it also tried at 24 other places. Another learned potential climbed from 32 copies of the lowest tops. DFT tried 3 of the lowest paths, and a lower one may exist. Moves between sites and conformers are taken to be faster than the step. One calculator jumped between all these structures, which is the likely cause of any warning on its trajectory's energy.", "known_errors": ["Against 15 barriers of small molecules on Ru, Rh, Ir and NiAl, derived from measurements (three are those of functionals that match molecular beams, one of them RPBE), the mean absolute error was 0.41 eV (46% of the mean size) in rev-vdW-DF2, 0.50 (55%) in r²SCAN+rVV10, 0.35 (39%) in optB88-vdW and 0.16 (18%) in RPBE. On average rev-vdW-DF2 put the 7 from the gas 0.56 eV (77%) too low, the 5 splittings on the surface 0.29 eV (31%) too low and the 3 recombinations 0.28 eV (22%) too high. In rev-vdW-DF2, 29 differences between them of over 0.2 eV (0.87 on average) were 58% off, and 86% had the right sign. So rev-vdW-DF2 missed our pass mark (0.2 eV and 25%, with differences under 50% off and 85% right in sign). RPBE met it. Trends between faces are barely tested. No measured case had a halogen, a precursor or a large ligand, or was on Mo or a silicide.", "In all 26 whole reactions that were checked against tabulated enthalpies (of metal halides, carbonyls and RuO₄), all four methods put the way from the gaseous precursor to the film too far uphill, by a mean 1.6 to 1.9 eV a molecule (47% to 57% of the mean size). Their spread doesn't show this error, and how it's shared among the steps is unknown.", "A random 162 steps were searched again on PET-MAD alone, about three times as hard and from another seed. In rev-vdW-DF2 its top was over 0.1 eV lower (about 14% of a typical barrier) in 24, and that much higher in 11. Only 10 of the lower ones were converged saddles that lead to the products, and those were at most 0.5 eV lower.", "As a test of the program alone, VASP made r²SCAN+rVV10 single points on the same structures for 1099 steps of smaller fragments without spin. Its barriers differed from our DFT code's by a mean 0.004 eV (0.6% of their mean size), and by at most 0.03."], "outcome": "The top is a saddle that was converged on DFT's forces, with a negative curvature along its mode. DFT relaxations from its two sides gave the structures before and after it. Those could stop at 0.05 eV/Å, so either may be a shelf and no true minimum.", "top_above_the_reactants_eV": {"rev-vdW-DF2": 0.23, "r²SCAN+rVV10": 0.18, "optB88-vdW": 0.33, "RPBE": 0.35, "range": "0.17 eV, 62% of their mean size (0.15 eV without RPBE)"}, "top_above_the_free_molecule_eV": {"rev-vdW-DF2": -1.73, "r²SCAN+rVV10": -2.24, "optB88-vdW": -1.66, "RPBE": 0.47, "range": "2.71 eV, 178% of their mean size (0.58 eV without RPBE)", "signs": "differ, but only by RPBE's"}, "reaction_energy_eV": {"rev-vdW-DF2": -2.05, "r²SCAN+rVV10": -2.38, "optB88-vdW": -1.89, "RPBE": -0.5, "range": "1.88 eV, 110% of their mean size (0.49 eV without RPBE)", "signs": "agree"}, "rates": {"about": "By transition-state theory, at kT/h over the highest in free energy of the top and the two sides, with no tunnelling, diffusion or count of equivalent paths. Where two fragments meet, a constant is per site, and is to be multiplied by both coverages. The adsorbate's atoms vibrate harmonically on a rigid slab, with imaginary modes and those under 50 cm⁻¹ raised to that, which understates the entropy of what is loosely bound.", "°C": [200, 300, 400], "forward": {"rev-vdW-DF2_zero_point_change_to_the_top_eV": -0.12, "rev-vdW-DF2_prefactor_over_the_top_at_300_°C_per_s": "3.9e+12", "log10_rate_constant_per_s": {"rev-vdW-DF2": [11.4, 11.6, 11.8], "r²SCAN+rVV10": [11.9, 12.1, 12.2], "optB88-vdW": [10.4, 10.8, 11.1], "RPBE": [10.1, 10.6, 11.0], "range": [1.8, 1.5, 1.2], "range_without_RPBE": [1.5, 1.3, 1.1]}}, "backward": {"rev-vdW-DF2_zero_point_change_to_the_top_eV": 0.1, "rev-vdW-DF2_prefactor_over_the_top_at_300_°C_per_s": "1.1e+14", "log10_rate_constant_per_s": {"rev-vdW-DF2": [-11.4, -6.9, -3.8], "r²SCAN+rVV10": [-14.4, -9.4, -5.9], "optB88-vdW": [-10.7, -6.3, -3.3], "RPBE": [3.8, 5.6, 6.9], "range": [18.2, 15.0, 12.8], "range_without_RPBE": [3.7, 3.1, 2.6]}}, "from_the_gas": {"about": "Of an ideal gas that is trapped at every collision, and then either leaves or takes this step, on 15 sites a nm².", "collisions_per_site_and_s_at_10_Pa": [4600.0, 4200.0, 3900.0], "log10_chance_per_collision": {"rev-vdW-DF2": [0.0, 0.0, 0.0], "r²SCAN+rVV10": [0.0, 0.0, 0.0], "optB88-vdW": [0.0, 0.0, 0.0], "RPBE": [-8.7, -8.1, -7.5], "range": [8.7, 8.1, 7.5], "range_without_RPBE": [0.0, 0.0, 0.0]}}}, "in_rev-vdW-DF2": {"apart": {"Rh(EtCp)(cod)*": "C to 1 Rh (×4)", "Rh(cyclo[C(CHCH3)CHCHCHCH])(cod)*": "Rh to 4 Rh; C to 1 Rh (×6); H to 1 Rh", "H*": "H to 2 Rh"}, "along_the_path": {"before": {"eV_against_the_top_on_the_structures_mesh": -0.21, "parting_C6–H8_Å": 1.12, "bonded": "C to 1 Rh (×5)"}, "top": {"eV_against_the_top_on_the_structures_mesh": 0.0, "parting_C6–H8_Å": 1.39, "bonded": "C to 1 Rh (×6); H to 1 Rh"}, "after": {"eV_against_the_top_on_the_structures_mesh": -0.68, "parting_C6–H8_Å": 3.05, "bonded": "C to 1 Rh (×6); H to 2 Rh"}}, "at_the_top": {"bonds_to_the_slab_Å": {"C6–Rh(s)": [2.28], "H8–Rh(s)": [1.75], "C9–Rh(s)": [2.21], "C10–Rh(s)": [2.26], "C12–Rh(s)": [2.21], "C14–Rh(s)": [2.4], "C16–Rh(s)": [2.17]}, "own_bonds_Å": {"C2–C6": 1.52, "C6–H8": 1.39, "Rh1–C9": 2.51, "C6–C9": 1.47, "Rh1–C10": 2.33, "C9–C10": 1.48, "Rh1–C12": 2.29, "C10–C12": 1.47, "Rh1–C14": 2.25, "C12–C14": 1.47, "Rh1–C16": 2.52, "C9–C16": 1.49, "C14–C16": 1.48, "Rh1–C18": 2.12, "Rh1–C20": 2.13, "C18–C20": 1.42, "C20–C22": 1.52, "C22–C25": 1.54, "Rh1–C28": 2.12, "C25–C28": 1.51, "Rh1–C30": 2.13, "C28–C30": 1.42, "C30–C32": 1.52, "C18–C35": 1.51, "C32–C35": 1.54}, "bader_charge_e": 0.1, "bader_charges_e": {"Rh1": 0.47, "C2": 0.03, "C6": -0.04, "C9": -0.1, "C10": -0.19, "C12": -0.14, "C14": -0.17, "C16": -0.12, "C18": -0.07, "C20": -0.08, "C22": 0.05, "C25": 0.06, "C28": -0.08, "C30": -0.08, "C32": 0.05, "C35": 0.06}, "work_function_eV": {"clean": 5.37, "with_it": 3.92}, "d_band_centre_of_the_bonded_atoms_when_clean_eV": -1.69, "largest_move_of_a_slab_atom_Å": 0.18, "wavenumbers_cm-1": "544i 30 38 45 59 73 77 90 117 147 167 176 191 203 226 250 261 284 303 326 333 377 378 403 420 448 470 486 501 548 559 606 627 668 672 678 727 741 764 776 785 807 819 830 840 857 857 876 925 935 943 953 961 963 980 992 994 1016 1037 1059 1071 1109 1141 1153 1157 1169 1176 1199 1213 1221 1227 1269 1274 1282 1287 1314 1316 1317 1350 1352 1354 1366 1417 1419 1425 1431 1440 1449 1452 1466 1524 2900 2902 2916 2950 2958 2960 2962 2965 2979 2987 2993 3002 3007 3008 3021 3025 3031 3036 3076 3103", "structure_Å": "Rh1 0.00 0.00 4.18; C2 -1.82 3.30 3.09; H3 -1.55 3.13 4.14; H4 -0.99 3.84 2.60; H5 -2.71 3.95 3.06; C6 -2.10 1.97 2.42; H7 -2.94 1.43 2.88; H8 -2.93 2.27 1.34; C9 -0.99 1.06 2.13; C10 -1.12 -0.42 2.18; H11 -2.03 -0.94 2.51; C12 0.22 -1.01 2.14; H13 0.43 -2.05 2.39; C14 1.17 0.10 2.26; H15 2.25 0.01 2.42; C16 0.46 1.38 2.12; H17 0.84 2.30 2.59; C18 1.58 -0.69 5.41; H19 2.43 -0.93 4.76; C20 1.35 0.68 5.68; H21 2.02 1.40 5.20; C22 0.65 1.18 6.94; H23 1.11 2.14 7.25; H24 0.84 0.48 7.77; C25 -0.86 1.38 6.72; H26 -1.41 1.29 7.68; H27 -1.04 2.41 6.37; C28 -1.43 0.44 5.68; H29 -2.34 0.80 5.19; C30 -1.20 -0.96 5.65; H31 -1.94 -1.57 5.12; C32 -0.37 -1.69 6.70; H33 -0.80 -2.69 6.86; H34 -0.45 -1.17 7.66; C35 1.10 -1.84 6.27; H36 1.21 -2.76 5.68; H37 1.75 -1.96 7.15; Rh(s) -1.69 1.82 0.18; Rh(s) -1.70 -0.91 0.05; Rh(s) 1.05 -0.92 0.09; Rh(s) 1.02 1.82 0.07"}}, "notes": ["Rh(EtCp)(cod)* is taken as it lands from the gas, with no full bond from its Rh to the slab. A form with one may be much lower, and may be the one in which it lands on another face.", "Whatever has over nine atoms other than H is in a wider cell than the rest. Each energy is taken against its own cell's clean slab.", "In RPBE the reactant lies above the free molecule at this structure, so that method's rates here mean little."], "doubts": ["Some of these results are doubtful; see the notes after them."], "notes_on_the_results": {"doubts": ["Rh(cyclo[C(CHCH3)CHCHCHCH])(cod)* has a ring that lies on the slab, and holds its Rh by only one carbon, so it's well on the way to splitting."]}, "run_times": ["a search for a fragment's poses with the learned potential PET-MAD (162 atoms): 2,110 s on 16 vCPUs (AMD EPYC).", "a search for a step's saddles with the learned potential PET-MAD (162 atoms): 2,571 s on 16 vCPUs (AMD EPYC).", "rev-vdW-DF2 search for a saddle and its ends in our DFT code, with the learned potential PET-MAD choosing the steps (162 atoms): 8,088 s on 16 vCPUs (Intel Xeon).", "rev-vdW-DF2 relaxation of a slab in our DFT code (125 atoms): 209 s on 16 vCPUs (Intel Xeon).", "a run of our DFT code that needed more memory, 2 runs (125 to 162 atoms): 249 to 995 s each on 16 vCPUs (AMD EPYC, Intel Xeon).", "rev-vdW-DF2 single point on a slab in our DFT code, with a search for lower electronic states, 2 runs (125 to 162 atoms): 559 to 1,079 s each on 32 vCPUs (AMD EPYC, Intel Xeon).", "r²SCAN+rVV10 single point on a slab in our DFT code, with a search for lower electronic states, 2 runs (125 to 162 atoms): 520 to 852 s each on 16 vCPUs (AMD EPYC, Intel Xeon).", "optB88-vdW single point on a slab in our DFT code, with a search for lower electronic states, 2 runs (125 to 162 atoms): 173 to 449 s each on 16 vCPUs (AMD EPYC, Intel Xeon).", "RPBE single point on a slab in our DFT code, with a search for lower electronic states, 2 runs (125 to 162 atoms): 144 to 165 s each on 16 vCPUs (AMD EPYC).", "rev-vdW-DF2 single point on a slab in our DFT code, with a search for lower electronic states (125 atoms): 90 s on 16 vCPUs (AMD EPYC).", "searches for saddles and their ends with a learned potential, and not DFT (162 atoms): 34 s on one shared H100.", "rev-vdW-DF2 force constants of an adsorbate by finite differences in our DFT code, 7 runs (162 atoms): 1,605 to 4,938 s each on 16 vCPUs (AMD EPYC, Intel Xeon)."]}